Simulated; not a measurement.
{"property": "how strain changes a hop's barrier", "host": "orthorhombic Si2N2O", "formula": "Si2N2O", "defect": "an interstitial He", "symbol": "He_i", "method": "Plane-wave PAW DFT, in a supercell of 160 sites with one k-point away from Γ, Gaussian smearing of 0.01 eV and no symmetry, at 0 K and without vibrations, dispersion or spin–orbit coupling. The starts are the lowest form and the highest saddle of the lowest path for long-range travel that a search with elastic bands had found in r²SCAN, without strain and with an older build. r²SCAN relaxed the atoms to 0.005 eV/Å without strain, and to 0.01 at each strain of the series. The saddle, to twice those forces, came from a minimum-mode search that tested its curvature and order once but not its ends, and was mostly followed by relaxations across that mode and our own Newton steps along it. HSE06 and PBEsol each moved the atoms again, without strain. Each method has its own lattice and elastic constants, and its cutoff's middle is 570 eV in r²SCAN, 510 eV in HSE06 and 510 eV in PBEsol. Each relaxed cell was searched for lower electronic states. A strained one starts from the unstrained structure and magnetic order, so another form may come lower under strain. Dipoles come from the stress less the perfect supercell's, averaged over the defect's own symmetry.", "known_error": "This kind missed its check against measurements. The main methods missed five measured migration volumes, all small, by 93% of their mean size on average. Only one was in a host with a gap, germanium, where r²SCAN has the right sign but over twice the size. No saddle's anisotropy was checked. A migration volume can depend on the supercell's size, mostly in oxides and Ge. In r²SCAN a larger supercell changed 13 of 77 migration volumes by over 10% and 0.5 Å³, with a median of 19% among those. Ten of them were among the 32 in oxides, and two among the five in Ge.", "definitions": "Strain and stress are positive in tension. The conventional cell's a lies along x and its b in the plane of x and y, and tensors are listed as xx, yy, zz, yz, xz and xy. The elastic dipole is minus the formation energy's slope in the strain, with the atoms' chemical potentials fixed. The relaxation volume is that energy's slope in the pressure, where 1 Å³ is 6.24 meV/GPa. It's the crystal's change of volume at a fixed number of sites. An atom's listed neighbours are only its nearest, and may leave out bonds that are over about a tenth longer. The barrier is the saddle's energy over the lowest form's, which needn't lie beside it, and leaves out the defect's formation. The migration dipole is the saddle's less the mean over the lowest form's orientations, and a positive migration volume means that pressure raises the barrier. Under biaxial strain the crystal is a film on the named plane with a free face, and under uniaxial stress a bar along the named direction with free sides, both by linear elasticity.", "notes": ["This charge needn't be the stable one at a given Fermi level.", "Without strain, one such path runs only along one line, or any equivalent one, and the search found none as low that spreads further."], "host_crystal": {"space_group": "Cmc2_1", "a_b_c_Å": {"r²SCAN": [8.885, 5.501, 4.856], "HSE06": [8.887, 5.506, 4.857], "PBEsol": [8.92, 5.517, 4.864]}, "volume_per_atom_Å3": {"r²SCAN": 11.87, "HSE06": 11.88, "PBEsol": 11.97}, "bulk_modulus_GPa": {"r²SCAN": 134, "HSE06": 143, "PBEsol": 123}, "elastic_constants_in_r²SCAN_GPa": {"C11": 322, "C12": 78, "C13": 51, "C22": 245, "C23": 31, "C33": 338, "C44": 144, "C55": 64, "C66": 79}, "band_gap_eV": {"r²SCAN": 5.63, "HSE06": 6.59, "PBEsol": 4.95}, "gap_under_pressure_meV_per_GPa": {"r²SCAN": 66.4, "HSE06": 57.8, "PBEsol": 64.8}}, "lowest_form": {"charge": 0, "net_spin_μB": 0, "structure_in_r²SCAN": {"point_group_within_0.1_Å": "m", "in_words": "One He lies between the sites, with 2 O at 2.33 to 2.44 Å, 2 N at 2.56 Å and 1 O at 2.79 Å.", "nearest_atoms_Å": ["He 0.00 0.00 0.00", "O 0.00 2.32 -0.24", "O 0.00 -0.97 2.24", "N -1.97 -1.45 -0.74", "N 1.97 -1.45 -0.74", "O 0.00 -0.95 -2.62"]}, "Bader_charges_and_volumes_in_r²SCAN": "He -0.03 e and 7.6 Å³; the perfect host's N -2.41 e and 17.5 Å³; the perfect host's O -1.70 e and 17.9 Å³; the perfect host's Si +3.26 e and 3.0 Å³", "elastic_dipole_eV": {"r²SCAN": [2.6, 4.0, 2.4, -0.3, 0.0, 0.0], "HSE06": [2.4, 3.6, 2.3, -0.3, 0.0, 0.0], "PBEsol": [2.4, 3.5, 2.2, -0.3, 0.0, 0.0]}, "relaxation_volume_Å3": {"r²SCAN": 3.8, "HSE06": 3.2, "PBEsol": 3.6}}, "saddle": {"charge": 0, "net_spin_μB": 0, "structure_in_r²SCAN": {"point_group_within_0.1_Å": "m", "in_words": "One He lies between the sites, with 2 O at 2.14 to 2.21 Å.", "nearest_atoms_Å": ["He 0.00 0.00 0.00", "O 0.00 -1.78 1.19", "O -0.01 1.68 -1.43"]}, "Bader_charges_and_volumes_in_r²SCAN": "He -0.03 e and 7.7 Å³", "elastic_dipole_eV": {"r²SCAN": [2.6, 6.0, 2.9, -1.8, 0.0, 0.0], "HSE06": [2.4, 5.5, 2.8, -1.7, 0.0, 0.0], "PBEsol": [2.5, 5.5, 2.8, -1.6, 0.0, 0.0]}, "relaxation_volume_Å3": {"r²SCAN": 4.9, "HSE06": 4.2, "PBEsol": 5.0}}, "hop": {"largest_moves_between_its_ends": "He by (0.0, -1.3, -2.4) Å", "barrier_eV": {"r²SCAN": 0.23, "HSE06": 0.22, "PBEsol": 0.21}, "migration_dipole_eV": {"r²SCAN": [0.0, 2.0, 0.5, -1.8, 0.0, 0.0], "HSE06": [0.1, 1.9, 0.5, -1.7, 0.0, 0.0], "PBEsol": [0.1, 2.0, 0.6, -1.6, 0.0, 0.0]}, "migration_volume_Å3": {"r²SCAN": 1.2, "HSE06": 1.1, "PBEsol": 1.4}, "slopes_of_the_barrier": {"meV_per_%_of_biaxial_strain": {"(0 0 1)": {"r²SCAN": -18, "HSE06": -18, "PBEsol": -20}}, "meV_per_%_of_strain_under_uniaxial_stress": {"[1 0 0]": {"r²SCAN": 6, "HSE06": 6, "PBEsol": 5}}}, "classical_rates_with_an_assumed_prefactor_of_1e13_per_s": {"at_400_°C": {"log10_of_hops_per_s": {"r²SCAN": 11.3, "HSE06": 11.3, "PBEsol": 11.4}, "factor_at_1_GPa_of_pressure": {"r²SCAN": 0.88, "HSE06": 0.89, "PBEsol": 0.86}, "range_of_the_methods_in_decades": 0.1}}}, "agreement_of_the_methods": "Each of the defect's volumes and slopes has 3 methods. Of the 4 that aren't close to zero, they agree on every sign, and their range is a median 15% of the largest size.", "series_in_r²SCAN": {"hydrostatic_pressure": {"volume_change_%": [-1.5, 0.0, 1.5], "pressure_GPa": [1.95, 0.0, -2.08], "lowest_form": {"change_in_formation_energy_meV": [52, 0, -43], "mean_distance_from_He_to_its_2_nearest_O_Å": [2.352, 2.386, 2.42]}, "saddle": {"change_in_formation_energy_meV": [67, 0, -57], "mean_distance_from_He_to_its_2_nearest_O_Å": [2.15, 2.175, 2.2]}, "barrier_eV": [0.245, 0.23, 0.217]}, "biaxial_strain_on_(0 0 1)": {"strain_%": [-2.0, -1.0, 0.0, 1.0, 2.0], "stress_GPa": [-6.44, -3.37, 0.0, 3.68, 7.53], "volume_change_per_unit_strain": 1.76, "lowest_form": {"change_in_formation_energy_meV": [156, 69, 0, -53, -93], "mean_distance_from_He_to_its_2_nearest_O_Å": [2.295, 2.342, 2.386, 2.427, 2.464]}, "saddle": {"change_in_formation_energy_meV": [198, 89, 0, -70, -125], "mean_distance_from_He_to_its_2_nearest_O_Å": [2.107, 2.144, 2.175, 2.204, 2.231]}, "barrier_eV": [0.273, 0.25, 0.23, 0.213, 0.198]}, "uniaxial_stress_along_[1 0 0]": {"strain_%": [-1.0, 0.0, 1.0], "stress_GPa": [-2.91, 0.0, 2.94], "volume_change_per_unit_strain": 0.57, "lowest_form": {"change_in_formation_energy_meV": [12, 0, -10], "mean_distance_from_He_to_its_2_nearest_O_Å": [2.378, 2.386, 2.393]}, "saddle": {"change_in_formation_energy_meV": [5, 0, -3], "mean_distance_from_He_to_its_2_nearest_O_Å": [2.174, 2.175, 2.175]}, "barrier_eV": [0.224, 0.23, 0.237]}}, "run_times": ["r²SCAN relaxation and search for lower states of the perfect supercell, in the DFT code (160 atoms): 101 s on 8 vCPUs (AMD EPYC).", "r²SCAN relaxation and search for lower states, in the DFT code (161 atoms): 133 s on 8 vCPUs (AMD EPYC 9755).", "r²SCAN relaxations and searches for lower states under strain of the perfect supercell, in the DFT code, 3 runs (160 atoms): 156 to 574 s each on 8 vCPUs (AMD EPYC).", "r²SCAN relaxations and searches for lower states under strain, in the DFT code (161 atoms): 1,017 s on 8 vCPUs (AMD EPYC 9755).", "r²SCAN saddle search and search for lower states, in the DFT code (161 atoms): 585 s on 8 vCPUs (AMD EPYC 9755).", "r²SCAN saddle searches and searches for lower states under strain, in the DFT code (161 atoms): 1,037 s on 8 vCPUs (AMD EPYC 9755).", "HSE06 relaxation and search for lower states of the perfect supercell, in the DFT code (160 atoms): 24 s on one H200.", "HSE06 relaxation and search for lower states, in the DFT code (161 atoms): 23 s on one H100.", "HSE06 saddle search and search for lower states, in the DFT code (161 atoms): 25 s on one H100.", "PBEsol relaxation and search for lower states of the perfect supercell, in the DFT code (160 atoms): 53 s on 8 vCPUs (AMD EPYC).", "PBEsol relaxation and search for lower states, in the DFT code (161 atoms): 68 s on 8 vCPUs (AMD EPYC 9755).", "PBEsol saddle search and search for lower states, in the DFT code (161 atoms): 74 s on 8 vCPUs (AMD EPYC 9755)."]}